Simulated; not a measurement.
{"formula": "Li3LaSe3", "space_group": "R-3", "property": "relaxed structure and formation energy", "method": {"name": "r²SCAN", "program": "dft", "known_error": "On compounds other than oxides and halides in our tests, it missed measured formation enthalpies by 0.06 eV per atom and volumes by 1.6% on average. Its competing phases and elements may have used any of our builds. Put on one zero, their energies agreed within 0.13 meV per atom in nine of ten, but about one magnetic run in fifty ended in another state."}, "notes": ["A learned potential took the relaxation's first steps, and DFT finished it. No distortion of lower symmetry was looked for, except any that an order of spins or orbitals brings, so the crystal may be unstable against one.", "The hull is built from a list of measured and predicted phases of these elements, in the same method. Most of those were relaxed by a learned potential and then loosely by DFT, which in a few left the potential's cell as it was.", "The formation energy is relative to bcc Li, double hcp La and trigonal Se.", "Our list of phases has no other structure of this formula, so none was compared.", "The gap in r²SCAN is typically 20 to 30% too narrow, by our tests."], "values": {"formation_energy_eV_per_atom": -1.732, "energy_above_hull_meV_per_atom": 26, "cohesive_energy_eV_per_atom": 4.05, "band_gap_eV": 3.03, "gap_is_direct": false, "least_direct_gap_eV": 3.2, "density_g_per_cm3": 3.9, "volume_Å3_per_atom": 24.14, "magnetic_order": "none", "dimensions_of_bonding": 3, "is_polar": false, "nearest_neighbours_Å": {"Li–Se": 2.59, "La–Se": 3.0}, "neighbours": {"Li": "4 Se at 2.59 to 2.66 Å [LiSe₄ tetrahedron, angles 103 to 124°]", "La": "6 Se (3 at 3.00 and 3 at 3.02 Å) [LaSe₆ octahedron, angles 87 to 97°]", "Se": "4 Li at 2.59 to 2.66 Å and 2 La at 3.00 and 3.02 Å"}, "shortest_distances_of_other_pairs_Å": {"Li–Li": 3.03, "Li–La": 3.63}, "lowest_mixture_of_other_formulas": [{"formula": "Li2Se", "space_group": "Fm-3m", "share_of_atoms": 0.643, "formation_energy_eV_per_atom": -1.429, "structure_is_from": "the Materials Project"}, {"formula": "La2Se3", "space_group": "Pnma", "share_of_atoms": 0.357, "formation_energy_eV_per_atom": -2.348, "structure_is_by_analogy": true}], "energy_above_that_mixture_meV_per_atom": 26}, "structure": {"cell": {"a": 7.471, "c": 20.974}, "sites": [["Li", "18f", 0.0087, 0.3111, 0.1234], ["La", "6c", 0, 0, 0.3337], ["Se", "18f", 0.0034, 0.3592, 0.9139]], "relaxed_in": "r²SCAN", "before_relaxation": {"source": "a calculated one from the Alexandria database", "space_group": "R-3", "cell": {"a": 7.502, "c": 20.975}, "sites": [["Li", "18f", 0.0084, 0.3116, 0.1231], ["La", "6c", 0, 0, 0.3337], ["Se", "18f", 0.0035, 0.3592, 0.9142]]}}, "notes_on_the_results": {"notes": ["Through its 4 Se, Li shares edges with 3 Li and 2 La, and corners with 6 Li (Li–Se–Li 98 to 120°) and 4 La. Through its 6 Se, La shares edges with 6 Li and 3 La, and corners with 12 Li.", "The relaxed crystal is itself among the listed phases, one from Alexandria.", "No moments survive from a start with parallel spins.", "The band gap is indirect, from Γ to the zone-boundary point k = (0.5, 0, 0.5). The least direct gap lies at a point near k = (0, 0.48, 0.17). Here k is in the reciprocal axes of the conventional cell."]}, "run_times": {"relaxation_and_ground_state": ["The learned potential PET-MAD, first guess at the structure, which DFT may not use (14 atoms): 12 s on 4 vCPUs (AMD EPYC).", "r²SCAN single point, 2 runs (14 atoms): 11 s (3×3×3 k-mesh, spin-polarised) and 19 s (5×5×5 k-mesh) on 4 vCPUs (Intel Xeon).", "r²SCAN relaxation (14 atoms, 3×3×3 k-mesh, 4 steps): 10 s on 4 vCPUs (AMD EPYC).", "r²SCAN single point with band energies (14 atoms, 3×3×3 k-mesh, bands at 51 k-points): 8 s on 16 vCPUs (AMD EPYC).", "r²SCAN single point with band energies (14 atoms, 3×3×3 k-mesh, bands at 26 k-points): 13 s on 4 vCPUs (AMD EPYC).", "Together these used 6.5 vCPU-minutes."]}}